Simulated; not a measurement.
{"series": "On chlorides, heavier halides and chlorinated surfaces, Hhfac hands one hfac to a metal atom, and leaves with one of the surface's halogen atoms", "what_changes": "the surface", "about": "These values are gathered from the members' own records, and the series may have further members that aren't given here. A pair of members is compared in the methods that have both. The methods disagree on it if two put it in opposite orders, each by more than any stated margin, and it's otherwise too close to tell if one is within that margin. Signs are counted likewise. A percentage is null where the mean size is within the margin. Agreement between methods doesn't show that they're right.", "quantities": [{"quantity": "the barrier from the lowest earlier minimum on the surface to the saddle, in eV", "methods_and_checks": ["A model of a step in thermal atomic layer etching. Materials and reagents are varied systematically, so this pair needn't be a known or workable etch. A star marks what is bound to the surface. Each gas is the one written molecule, though some would condense or form dimers, as those of Al and Ga do strongly. Plane-wave PAW DFT on slabs in the DFT code, with no zero-point terms. A learned potential proposed the structures, r²SCAN+rVV10 converged them, and any other method is a single point on those. This sort missed our check against the temperatures at which chlorosilanes begin to exchange Cl for F on fluoride powders, which tests only an order. Over 14 cases, the path's highest point over the free reagent in r²SCAN+rVV10 put 16 of 22 like pairs (73%) in the measured order, where the mark was 75% and chance gives 50%. No other reagent or sort of surface was tested. Si(CH₃)₄, which doesn't react, lay above SiCl₄ on 5 of the 5 fluorides that have both values, where the mark was 5 of 6. No single step's measured barrier was found. RPBE has no dispersion term, so can put a state that dispersion binds, as it does a large adsorbed molecule, far too high. The methods' agreement is therefore also counted without it. A search with twice the effort and another seed led DFT to a highest saddle or a product over 0.1 eV lower in 8 of 28 repeated cases (by up to 1.19 eV), and to another sort of outcome in 3. On bare oxides alone, it found a lower one in 4 of 7. "], "members": [{"member": "CoCl₂(10-14) with one added CoCl₂ unit", "note": "Cl* + Hhfac → hfac* + HCl. hfac is hexafluoroacetylacetonate. H goes to a terminal Cl of the same Co atom. No path was converged up to one of its minima, so a higher saddle may lie there. Its starting surface lies 0.1 eV above its lowest form. HSE06-D3(BJ) is less sure here. Its own record lists a doubt.", "r²SCAN+rVV10": 0.64, "HSE06-D3(BJ)": 0.61, "rev-vdW-DF2": 0.66, "RPBE": 0.29}, {"member": "CuCl(110)", "note": "Cl* + Hhfac → hfac* + HCl. hfac is hexafluoroacetylacetonate. H goes to a bridging Cl of the same Cu atom. The path rises with no saddle."}, {"member": "CuCl₂(001)", "note": "Cl* + Hhfac → hfac* + HCl. hfac is hexafluoroacetylacetonate. H goes to a bridging Cl that isn't bonded to that Cu atom. A learned potential found a lower route with no saddle. The path also pulls the metal atom from its site. In r²SCAN+rVV10 this path's own products lie 0.4 eV above the saddle. No path was converged up to one of its minima, so a higher saddle may lie there. In r²SCAN+rVV10 another proposed path, which the kept run didn't follow, has a saddle 0.5 eV lower. The gap all but closes on the way. HSE06-D3(BJ), RPBE and rev-vdW-DF2 are less sure here. Its own record lists a doubt.", "r²SCAN+rVV10": 1.87, "HSE06-D3(BJ)": 2.13, "rev-vdW-DF2": 1.61, "RPBE": 1.71}, {"member": "FeCl₂(10-14)", "note": "Cl* + Hhfac → hfac* + HCl. hfac is hexafluoroacetylacetonate. H goes to a bridging Cl of the same Fe atom. In r²SCAN+rVV10 this path's own products lie 0.4 eV above the saddle. In r²SCAN+rVV10 another proposed path, which the kept run didn't follow, has a saddle 0.2 eV lower. HSE06-D3(BJ) is less sure here. Its own record lists a doubt.", "r²SCAN+rVV10": 0.72, "HSE06-D3(BJ)": 0.7, "rev-vdW-DF2": 0.58, "RPBE": 0.81}, {"member": "GaN(0001), with three Cl for every four top Ga atoms", "note": "Cl* + Hhfac → hfac* + HCl. hfac is hexafluoroacetylacetonate. H goes to a bridging Cl that isn't bonded to that Ga atom. The path starts after a move of one of the surface's Cl, whose barrier is unknown. No path was converged up to one of its minima, so a higher saddle may lie there. Other bonds have also changed by the path's end. In r²SCAN+rVV10 another proposed path, which wasn't followed, has a saddle 0.5 eV lower. Its own record lists a doubt.", "r²SCAN+rVV10": 1.21, "HSE06-D3(BJ)": 1.39, "rev-vdW-DF2": 1.65, "RPBE": 3.15, "ωB97M-V": 1.09}, {"member": "LaCl₃(10-10)", "note": "Cl* + Hhfac → hfac* + HCl. hfac is hexafluoroacetylacetonate. H goes to a bridging Cl of the same La atom. In r²SCAN+rVV10 this path's own products lie 0.2 eV above the saddle.", "r²SCAN+rVV10": 0.62, "HSE06-D3(BJ)": 0.61, "rev-vdW-DF2": 0.53, "RPBE": 0.44, "ωB97M-V": 0.71}, {"member": "MgCl₂(10-14)", "note": "Cl* + Hhfac → hfac* + HCl. hfac is hexafluoroacetylacetonate. H goes to a bridging Cl of the same Mg atom. No path was converged up to one of its minima, so a higher saddle may lie there. In r²SCAN+rVV10 another proposed path, which wasn't followed, has a saddle 0.3 eV lower. Its path's highest saddle is another motion's."}, {"member": "NiCl₂(10-14)", "note": "No reliable value was found."}, {"member": "chlorinated monoclinic HfO₂(-111), with 9.2 Cl per nm²", "note": "Cl* + Hhfac → hfac* + HCl. hfac is hexafluoroacetylacetonate. H goes to a terminal Cl that isn't bonded to that Hf atom. A learned potential found a lower route with no saddle. It's on the prepared surface, which can rebuild to a lower form. Its own record lists a doubt. Its saddle is very loose, or another motion's.", "r²SCAN+rVV10": 1.37, "HSE06-D3(BJ)": 1.42, "rev-vdW-DF2": 1.31, "RPBE": 1.81, "ωB97M-V": 1.43}], "agreement": {"margin": 0.03, "all methods but RPBE": {"on_each_member's_sign": {"agree": 6, "disagree": 0}, "on_each_pair's_order": {"agree": 11, "disagree": 3, "too_close_to_tell": 1}}, "all methods": {"on_each_member's_sign": {"agree": 6, "disagree": 0}, "on_each_pair's_order": {"agree": 10, "disagree": 5}}, "HSE06-D3(BJ) against r²SCAN+rVV10": {"on_each_member's_sign": {"agree": 6, "disagree": 0}, "on_each_pair's_order": {"agree": 13, "disagree": 0, "too_close_to_tell": 2}, "mean_difference": 0.0717, "mean_absolute_difference_as_percent_of_the_mean_size": 8.6, "mean_absolute_difference_in_changes_between_members_as_percent_of_their_mean_size": 23.6}, "rev-vdW-DF2 against r²SCAN+rVV10": {"on_each_member's_sign": {"agree": 6, "disagree": 0}, "on_each_pair's_order": {"agree": 11, "disagree": 3, "too_close_to_tell": 1}, "mean_difference": -0.015, "mean_absolute_difference_as_percent_of_the_mean_size": 15.7, "mean_absolute_difference_in_changes_between_members_as_percent_of_their_mean_size": 44.9}, "ωB97M-V against r²SCAN+rVV10": {"on_each_member's_sign": {"agree": 3, "disagree": 0}, "on_each_pair's_order": {"agree": 3, "disagree": 0}, "mean_difference": 0.01, "mean_absolute_difference_as_percent_of_the_mean_size": 8.4, "mean_absolute_difference_in_changes_between_members_as_percent_of_their_mean_size": 28.0}, "RPBE against r²SCAN+rVV10": {"on_each_member's_sign": {"agree": 6, "disagree": 0}, "on_each_pair's_order": {"agree": 11, "disagree": 3, "too_close_to_tell": 1}, "mean_difference": 0.297, "mean_absolute_difference_as_percent_of_the_mean_size": 49.1, "mean_absolute_difference_in_changes_between_members_as_percent_of_their_mean_size": 151.8}}}, {"quantity": "the largest rise on the whole way from the reactants to the products, any desorption included, in eV", "methods_and_checks": ["A model of a step in thermal atomic layer etching. Materials and reagents are varied systematically, so this pair needn't be a known or workable etch. A star marks what is bound to the surface. Each gas is the one written molecule, though some would condense or form dimers, as those of Al and Ga do strongly. Plane-wave PAW DFT on slabs in the DFT code, with no zero-point terms. A learned potential proposed the structures, r²SCAN+rVV10 converged them, and any other method is a single point on those. This sort missed our check against the temperatures at which chlorosilanes begin to exchange Cl for F on fluoride powders, which tests only an order. Over 14 cases, the path's highest point over the free reagent in r²SCAN+rVV10 put 16 of 22 like pairs (73%) in the measured order, where the mark was 75% and chance gives 50%. No other reagent or sort of surface was tested. Si(CH₃)₄, which doesn't react, lay above SiCl₄ on 5 of the 5 fluorides that have both values, where the mark was 5 of 6. No single step's measured barrier was found. RPBE has no dispersion term, so can put a state that dispersion binds, as it does a large adsorbed molecule, far too high. The methods' agreement is therefore also counted without it. A search with twice the effort and another seed led DFT to a highest saddle or a product over 0.1 eV lower in 8 of 28 repeated cases (by up to 1.19 eV), and to another sort of outcome in 3. On bare oxides alone, it found a lower one in 4 of 7. "], "members": [{"member": "CoCl₂(10-14) with one added CoCl₂ unit", "note": "Cl* + Hhfac → hfac* + HCl. hfac is hexafluoroacetylacetonate. H goes to a terminal Cl of the same Co atom. No path was converged up to one of its minima, so a higher saddle may lie there. Its starting surface lies 0.1 eV above its lowest form. HSE06-D3(BJ) is less sure here. Its own record lists a doubt.", "r²SCAN+rVV10": 0.64, "HSE06-D3(BJ)": 0.61, "rev-vdW-DF2": 0.66, "RPBE": 0.48}, {"member": "CuCl(110)", "note": "Cl* + Hhfac → hfac* + HCl. hfac is hexafluoroacetylacetonate. H goes to a bridging Cl of the same Cu atom. Its path ends far above the lowest product."}, {"member": "CuCl₂(001)", "note": "Cl* + Hhfac → hfac* + HCl. hfac is hexafluoroacetylacetonate. H goes to a bridging Cl that isn't bonded to that Cu atom. A learned potential found a lower route with no saddle. The path also pulls the metal atom from its site. In r²SCAN+rVV10 this path's own products lie 0.4 eV above the saddle. No path was converged up to one of its minima, so a higher saddle may lie there. In r²SCAN+rVV10 another proposed path, which the kept run didn't follow, has a saddle 0.5 eV lower. The gap all but closes on the way. Its path ends far above the lowest product."}, {"member": "FeCl₂(10-14)", "note": "Cl* + Hhfac → hfac* + HCl. hfac is hexafluoroacetylacetonate. H goes to a bridging Cl of the same Fe atom. In r²SCAN+rVV10 this path's own products lie 0.4 eV above the saddle. In r²SCAN+rVV10 another proposed path, which the kept run didn't follow, has a saddle 0.2 eV lower. HSE06-D3(BJ) is less sure here. Its own record lists a doubt.", "r²SCAN+rVV10": 1.08, "HSE06-D3(BJ)": 1.01, "rev-vdW-DF2": 1.01, "RPBE": 1.14}, {"member": "GaN(0001), with three Cl for every four top Ga atoms", "note": "Cl* + Hhfac → hfac* + HCl. hfac is hexafluoroacetylacetonate. H goes to a bridging Cl that isn't bonded to that Ga atom. The path starts after a move of one of the surface's Cl, whose barrier is unknown. No path was converged up to one of its minima, so a higher saddle may lie there. Other bonds have also changed by the path's end. In r²SCAN+rVV10 another proposed path, which wasn't followed, has a saddle 0.5 eV lower. A rearrangement probably hides the desorption's cost, so it may be far too low. Its own record lists a doubt.", "r²SCAN+rVV10": 1.21, "HSE06-D3(BJ)": 1.39, "rev-vdW-DF2": 1.65, "RPBE": 3.43, "ωB97M-V": 1.09}, {"member": "LaCl₃(10-10)", "note": "Cl* + Hhfac → hfac* + HCl. hfac is hexafluoroacetylacetonate. H goes to a bridging Cl of the same La atom. In r²SCAN+rVV10 this path's own products lie 0.2 eV above the saddle.", "r²SCAN+rVV10": 0.78, "HSE06-D3(BJ)": 0.77, "rev-vdW-DF2": 0.67, "RPBE": 0.7, "ωB97M-V": 0.86}, {"member": "MgCl₂(10-14)", "note": "Cl* + Hhfac → hfac* + HCl. hfac is hexafluoroacetylacetonate. H goes to a bridging Cl of the same Mg atom. No path was converged up to one of its minima, so a higher saddle may lie there. In r²SCAN+rVV10 another proposed path, which wasn't followed, has a saddle 0.3 eV lower. Its own record lists a doubt. It counts from the gas bound at another site.", "r²SCAN+rVV10": 0.89, "HSE06-D3(BJ)": 0.89, "rev-vdW-DF2": 0.76, "RPBE": 0.71, "ωB97M-V": 0.87}, {"member": "NiCl₂(10-14)", "note": "No reliable value was found."}, {"member": "chlorinated monoclinic HfO₂(-111), with 9.2 Cl per nm²", "note": "Cl* + Hhfac → hfac* + HCl. hfac is hexafluoroacetylacetonate. H goes to a terminal Cl that isn't bonded to that Hf atom. A learned potential found a lower route with no saddle. It's on the prepared surface, which can rebuild to a lower form. Its own record lists a doubt. Its saddle is very loose, or another motion's.", "r²SCAN+rVV10": 1.37, "HSE06-D3(BJ)": 1.42, "rev-vdW-DF2": 1.31, "RPBE": 2.12, "ωB97M-V": 1.43}], "agreement": {"margin": 0.03, "all methods but RPBE": {"on_each_member's_sign": {"agree": 6, "disagree": 0}, "on_each_pair's_order": {"agree": 12, "disagree": 1, "too_close_to_tell": 2}}, "all methods": {"on_each_member's_sign": {"agree": 6, "disagree": 0}, "on_each_pair's_order": {"agree": 12, "disagree": 1, "too_close_to_tell": 2}}, "HSE06-D3(BJ) against r²SCAN+rVV10": {"on_each_member's_sign": {"agree": 6, "disagree": 0}, "on_each_pair's_order": {"agree": 14, "disagree": 0, "too_close_to_tell": 1}, "mean_difference": 0.02, "mean_absolute_difference_as_percent_of_the_mean_size": 5.7, "mean_absolute_difference_in_changes_between_members_as_percent_of_their_mean_size": 29.2}, "rev-vdW-DF2 against r²SCAN+rVV10": {"on_each_member's_sign": {"agree": 6, "disagree": 0}, "on_each_pair's_order": {"agree": 13, "disagree": 1, "too_close_to_tell": 1}, "mean_difference": 0.015, "mean_absolute_difference_as_percent_of_the_mean_size": 13.9, "mean_absolute_difference_in_changes_between_members_as_percent_of_their_mean_size": 63.4}, "ωB97M-V against r²SCAN+rVV10": {"on_each_member's_sign": {"agree": 4, "disagree": 0}, "on_each_pair's_order": {"agree": 5, "disagree": 0, "too_close_to_tell": 1}, "mean_difference": 0.0, "mean_absolute_difference_as_percent_of_the_mean_size": 6.6, "mean_absolute_difference_in_changes_between_members_as_percent_of_their_mean_size": 32.5}, "RPBE against r²SCAN+rVV10": {"on_each_member's_sign": {"agree": 6, "disagree": 0}, "on_each_pair's_order": {"agree": 13, "disagree": 1, "too_close_to_tell": 1}, "mean_difference": 0.435, "mean_absolute_difference_as_percent_of_the_mean_size": 57.8, "mean_absolute_difference_in_changes_between_members_as_percent_of_their_mean_size": 289.9}}}, {"quantity": "the saddle's energy from the gas, in eV", "methods_and_checks": ["A model of a step in thermal atomic layer etching. Materials and reagents are varied systematically, so this pair needn't be a known or workable etch. A star marks what is bound to the surface. Each gas is the one written molecule, though some would condense or form dimers, as those of Al and Ga do strongly. Plane-wave PAW DFT on slabs in the DFT code, with no zero-point terms. A learned potential proposed the structures, r²SCAN+rVV10 converged them, and any other method is a single point on those. This sort missed our check against the temperatures at which chlorosilanes begin to exchange Cl for F on fluoride powders, which tests only an order. Over 14 cases, the path's highest point over the free reagent in r²SCAN+rVV10 put 16 of 22 like pairs (73%) in the measured order, where the mark was 75% and chance gives 50%. No other reagent or sort of surface was tested. Si(CH₃)₄, which doesn't react, lay above SiCl₄ on 5 of the 5 fluorides that have both values, where the mark was 5 of 6. No single step's measured barrier was found. RPBE has no dispersion term, so can put a state that dispersion binds, as it does a large adsorbed molecule, far too high. The methods' agreement is therefore also counted without it. A search with twice the effort and another seed led DFT to a highest saddle or a product over 0.1 eV lower in 8 of 28 repeated cases (by up to 1.19 eV), and to another sort of outcome in 3. On bare oxides alone, it found a lower one in 4 of 7. "], "members": [{"member": "CoCl₂(10-14) with one added CoCl₂ unit", "note": "Cl* + Hhfac → hfac* + HCl. hfac is hexafluoroacetylacetonate. H goes to a terminal Cl of the same Co atom. No path was converged up to one of its minima, so a higher saddle may lie there. Its starting surface lies 0.1 eV above its lowest form. HSE06-D3(BJ) is less sure here. Its own record lists a doubt.", "r²SCAN+rVV10": -0.55, "HSE06-D3(BJ)": -0.34, "rev-vdW-DF2": -0.21, "RPBE": 0.48}, {"member": "CuCl(110)", "note": "Cl* + Hhfac → hfac* + HCl. hfac is hexafluoroacetylacetonate. H goes to a bridging Cl of the same Cu atom. The path rises with no saddle."}, {"member": "CuCl₂(001)", "note": "Cl* + Hhfac → hfac* + HCl. hfac is hexafluoroacetylacetonate. H goes to a bridging Cl that isn't bonded to that Cu atom. A learned potential found a lower route with no saddle. The path also pulls the metal atom from its site. In r²SCAN+rVV10 this path's own products lie 0.4 eV above the saddle. No path was converged up to one of its minima, so a higher saddle may lie there. In r²SCAN+rVV10 another proposed path, which the kept run didn't follow, has a saddle 0.5 eV lower. The gap all but closes on the way. HSE06-D3(BJ), RPBE and rev-vdW-DF2 are less sure here. Its own record lists a doubt.", "r²SCAN+rVV10": 1.38, "HSE06-D3(BJ)": 1.69, "rev-vdW-DF2": 1.19, "RPBE": 2.03}, {"member": "FeCl₂(10-14)", "note": "Cl* + Hhfac → hfac* + HCl. hfac is hexafluoroacetylacetonate. H goes to a bridging Cl of the same Fe atom. In r²SCAN+rVV10 this path's own products lie 0.4 eV above the saddle. In r²SCAN+rVV10 another proposed path, which the kept run didn't follow, has a saddle 0.2 eV lower. HSE06-D3(BJ) is less sure here. Its own record lists a doubt.", "r²SCAN+rVV10": -0.11, "HSE06-D3(BJ)": 0.13, "rev-vdW-DF2": 0.01, "RPBE": 1.12}, {"member": "GaN(0001), with three Cl for every four top Ga atoms", "note": "Cl* + Hhfac → hfac* + HCl. hfac is hexafluoroacetylacetonate. H goes to a bridging Cl that isn't bonded to that Ga atom. The path starts after a move of one of the surface's Cl, whose barrier is unknown. No path was converged up to one of its minima, so a higher saddle may lie there. Other bonds have also changed by the path's end. In r²SCAN+rVV10 another proposed path, which wasn't followed, has a saddle 0.5 eV lower. Its own record lists a doubt.", "r²SCAN+rVV10": 0.72, "HSE06-D3(BJ)": 0.95, "rev-vdW-DF2": 1.24, "RPBE": 3.43, "ωB97M-V": 0.57}, {"member": "LaCl₃(10-10)", "note": "Cl* + Hhfac → hfac* + HCl. hfac is hexafluoroacetylacetonate. H goes to a bridging Cl of the same La atom. In r²SCAN+rVV10 this path's own products lie 0.2 eV above the saddle.", "r²SCAN+rVV10": -0.35, "HSE06-D3(BJ)": -0.3, "rev-vdW-DF2": -0.27, "RPBE": 0.7, "ωB97M-V": -0.37}, {"member": "MgCl₂(10-14)", "note": "Cl* + Hhfac → hfac* + HCl. hfac is hexafluoroacetylacetonate. H goes to a bridging Cl of the same Mg atom. No path was converged up to one of its minima, so a higher saddle may lie there. In r²SCAN+rVV10 another proposed path, which wasn't followed, has a saddle 0.3 eV lower. Its path's highest saddle is another motion's."}, {"member": "NiCl₂(10-14)", "note": "No reliable value was found."}, {"member": "chlorinated monoclinic HfO₂(-111), with 9.2 Cl per nm²", "note": "Cl* + Hhfac → hfac* + HCl. hfac is hexafluoroacetylacetonate. H goes to a terminal Cl that isn't bonded to that Hf atom. A learned potential found a lower route with no saddle. It's on the prepared surface, which can rebuild to a lower form. Its own record lists a doubt. Its saddle is very loose, or another motion's.", "r²SCAN+rVV10": 0.82, "HSE06-D3(BJ)": 0.89, "rev-vdW-DF2": 0.86, "RPBE": 2.12, "ωB97M-V": 0.84}], "agreement": {"margin": 0.03, "all methods but RPBE": {"on_each_member's_sign": {"agree": 5, "disagree": 1}, "on_each_pair's_order": {"agree": 12, "disagree": 3}}, "all methods": {"on_each_member's_sign": {"agree": 3, "disagree": 3}, "on_each_pair's_order": {"agree": 11, "disagree": 4}}, "HSE06-D3(BJ) against r²SCAN+rVV10": {"on_each_member's_sign": {"agree": 5, "disagree": 1}, "on_each_pair's_order": {"agree": 14, "disagree": 1}, "mean_difference": 0.185, "mean_absolute_difference_as_percent_of_the_mean_size": 28.2, "mean_absolute_difference_in_changes_between_members_as_percent_of_their_mean_size": 13.1}, "rev-vdW-DF2 against r²SCAN+rVV10": {"on_each_member's_sign": {"agree": 5, "disagree": 0, "too_close_to_tell": 1}, "on_each_pair's_order": {"agree": 12, "disagree": 3}, "mean_difference": 0.152, "mean_absolute_difference_as_percent_of_the_mean_size": 32.8, "mean_absolute_difference_in_changes_between_members_as_percent_of_their_mean_size": 32.1}, "ωB97M-V against r²SCAN+rVV10": {"on_each_member's_sign": {"agree": 3, "disagree": 0}, "on_each_pair's_order": {"agree": 3, "disagree": 0}, "mean_difference": -0.05, "mean_absolute_difference_as_percent_of_the_mean_size": 10.1, "mean_absolute_difference_in_changes_between_members_as_percent_of_their_mean_size": 14.5}, "RPBE against r²SCAN+rVV10": {"on_each_member's_sign": {"agree": 3, "disagree": 3}, "on_each_pair's_order": {"agree": 12, "disagree": 3}, "mean_difference": 1.33, "mean_absolute_difference_as_percent_of_the_mean_size": 202.8, "mean_absolute_difference_in_changes_between_members_as_percent_of_their_mean_size": 80.7}}}, {"quantity": "the adsorption energy, in eV"}, {"quantity": "the reaction energy, in eV"}]}